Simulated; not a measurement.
{"formula": "Zr4CoRh", "space_group": "I422", "property": "magnetic ground state among collinear orders", "method": {"name": "r²SCAN", "program": "dft", "known_error": "On metals of V to Ni other than oxides and halides in our tests, it told rightly whether a magnet has a net moment or is an antiferromagnet in 82 of 96, made strong magnets' net moments 14% too large on average, and gave moments to 13 of 22 that have no magnetic order. Its competing phases and elements may have used any of our builds. Put on one zero, their energies agreed within 0.13 meV per atom in nine of ten, but about one magnetic run in fifty ended in another state."}, "notes": ["The moments are spins alone, and a site's is that within a sphere whose radius is about 0.4 of its atom's shortest bond.", "r²SCAN puts the magnetic metals Cr, Fe and Co too low in energy beside many of their compounds, so one that has been made can seem unstable, most of all where that element is among its competing phases.", "Plain r²SCAN's moments in the antiferromagnetic metals that we tested were about right where the measured ones are large, but 1 to 2 μB too high where those are about 2 μB or less. Plain r²SCAN also gives moments, small or large, to many metals that have no magnetic order."], "caution": "Some of these results are doubtful; see the notes after them.", "values": {"magnetic_order": "antiferromagnetic", "kind_of_order_is_decided_in_this_method": true, "net_moment_μB_per_formula_unit": 0.0, "site_moments_μB": {"Zr": [0.04, -0.04, 0.0], "Co": [0.97, -0.97]}, "list_of_orders": [{"order": "the ground state's order (spins opposed in half of the Co–Co pairs at 5.34 Å, all at 5.61 Å and all at 6.42 Å)", "energy_meV_per_magnetic_atom": -16.4}, {"order": "spins opposed in half of the Co–Co pairs at 5.34 Å, none at 5.61 Å and all at 6.42 Å", "energy_meV_per_magnetic_atom": -10.4}, {"order": "spins opposed in half of the Co–Co pairs at 5.34 Å, all at 5.61 Å and half at 6.42 Å", "energy_meV_per_magnetic_atom": -5.4}, {"order": "parallel spins", "energy_meV_per_magnetic_atom": 0}, {"order": "spins opposed in all of the Co–Co pairs at 5.34 Å, none at 5.61 Å and none at 6.42 Å", "energy_meV_per_magnetic_atom": 7.6}]}, "structure": {"cell": {"a": 6.42, "c": 5.612}, "sites": [["Zr", "8j", 0.1711, 0.6711, 0.25], ["Co", "2a", 0, 0, 0], ["Rh", "2b", 0, 0, 0.5]], "relaxed_in": "r²SCAN", "starting_structure": "a calculated one from the Alexandria database"}, "ground_state": {"method": "r²SCAN", "program": "dft", "energy_above_hull_meV_per_atom": 31}, "notes_on_the_results": {"notes": ["By their coarse meshes of k-points, the list's energies can be several meV off.", "Spins are opposed in half of the Co–Co pairs at 5.34 Å and in all at 5.61 Å. The spins form (111) layers 1.8 Å apart, two up and two down.", "This is the lowest state found from seven collinear starts. The list's distances and energies, per Co, are from rougher runs with fewer k-points, on the structure relaxed from parallel spins. With the full k-points, and relaxed only where that promised a gain, this state lies 17.0 meV per Co below parallel spins. Relaxing this order promised next to no gain, so its structure is the one to which the parallel start relaxed. The list leaves out further states, from +4.8 up."]}}